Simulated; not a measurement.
{"step": "SiHCl* → SiCl* + H*", "face": "tetragonal WSi₂(112)", "about": "Part of a network of reactions for the thermal atomic layer deposition of WSi2 on itself. The slab was cut from the crystal at rev-vdW-DF2's lattice (a = 3.226, c = 7.858 Å), and is 8.4 Å thick, with its lowest 57% of atoms held and Si outermost. In rev-vdW-DF2 it had the lowest surface energy of 19 endings of 9 low-index faces that aren't polar, each in its smallest cell, at chemical potentials midway between those of the film's equilibria with its two neighbouring solids. In rev-vdW-DF2's tests of this slab with Cl, CO and an adatom, a finer k-mesh than the energies' moved an energy of adsorption by up to 0.005 eV (0.3%), a wider cell (where the site was the same) by 0.04 eV (2.4%), and more held layers by 0.09 eV (5.5%), where the percentages are of those energies' mean size. Its outer atoms shift off their symmetric places, in patterns that lie within 0.02 eV a cell of one another. The film is taken to be this form of the crystal, though it may grow in another, or be amorphous.", "method": "Plane-wave PAW DFT in our DFT code. rev-vdW-DF2 made the structures and vibrations, from starts that learned potentials proposed, and r²SCAN+rVV10, optB88-vdW and RPBE are single points on those structures. optB88-vdW is close kin to rev-vdW-DF2, so their agreement shows little, and RPBE has no dispersion, so it binds large fragments too weakly. A star marks what is adsorbed. Each fragment is alone in its cell on a clean face, where a film that grows is crowded and rough. Energies are electronic, with no zero-point energy unless they say so. The slab is W24Si60, with its lowest 48 atoms held, in a cell of 1.24 nm² by 25 Å, with a dipole correction. Its k-mesh is 2×2 shifted for structures and 3×3 for energies, which are extrapolated from a Gaussian smearing of 0.2 eV. Each energy had a search for lower electronic states. rev-vdW-DF2's also tested for a magnet, and the other methods have spin only where it found one. Wavenumbers are with the slab held still, so by the reduced mass the stretch of a bond to one of its atoms is too low, by up to about half where that atom is much the lighter. Reactants and products are each at their lowest found, and apart, from runs that aren't among those timed here. Atoms count as bonded within 1.22 times the sum of their covalent radii plus 0.1 Å, and hollows of different stacking aren't told apart.", "search": "The learned potential PET-MAD began 18 scans and 40 guesses with the bonds half made, and refined the lowest, which it also tried at 24 other places. Another learned potential climbed from 32 copies of the lowest tops. DFT tried 4 of the lowest paths, and a lower one may exist. Moves between sites and conformers are taken to be faster than the step. One calculator jumped between all these structures, which is the likely cause of any warning on its trajectory's energy.", "known_errors": ["Against 15 barriers of small molecules on Ru, Rh, Ir and NiAl, derived from measurements (three are those of functionals that match molecular beams, one of them RPBE), the mean absolute error was 0.41 eV (46% of the mean size) in rev-vdW-DF2, 0.50 (55%) in r²SCAN+rVV10, 0.35 (39%) in optB88-vdW and 0.16 (18%) in RPBE. On average rev-vdW-DF2 put the 7 from the gas 0.56 eV (77%) too low, the 5 splittings on the surface 0.29 eV (31%) too low and the 3 recombinations 0.28 eV (22%) too high. In rev-vdW-DF2, 29 differences between them of over 0.2 eV (0.87 on average) were 58% off, and 86% had the right sign. So rev-vdW-DF2 missed our pass mark (0.2 eV and 25%, with differences under 50% off and 85% right in sign). RPBE met it. Trends between faces are barely tested. No measured case had a halogen, a precursor or a large ligand, or was on Mo or a silicide.", "A random 162 steps were searched again on PET-MAD alone, about three times as hard and from another seed. In rev-vdW-DF2 its top was over 0.1 eV lower (about 14% of a typical barrier) in 24, and that much higher in 11. Only 10 of the lower ones were converged saddles that lead to the products, and those were at most 0.5 eV lower.", "As a test of the program alone, VASP made r²SCAN+rVV10 single points on the same structures for 1099 steps of smaller fragments without spin. Its barriers differed from our DFT code's by a mean 0.004 eV (0.6% of their mean size), and by at most 0.03."], "outcome": "The top is a saddle that was converged on DFT's forces, with a negative curvature along its mode. DFT relaxations from its two sides gave the structures before and after it. Those could stop at 0.05 eV/Å, so either may be a shelf and no true minimum.", "top_above_the_reactants_eV": {"rev-vdW-DF2": 0.59, "r²SCAN+rVV10": 0.67, "optB88-vdW": 0.64, "RPBE": 0.61, "range": "0.08 eV, 13% of their mean size (0.08 eV without RPBE)"}, "reaction_energy_eV": {"rev-vdW-DF2": -0.16, "r²SCAN+rVV10": -0.2, "optB88-vdW": -0.15, "RPBE": -0.23, "range": "0.08 eV, 43% of their mean size (0.05 eV without RPBE)", "signs": "agree"}, "rates": {"about": "By transition-state theory, at kT/h over the highest in free energy of the top and the two sides, with no tunnelling, diffusion or count of equivalent paths. Where two fragments meet, a constant is per site, and is to be multiplied by both coverages. The adsorbate's atoms vibrate harmonically on a rigid slab, with imaginary modes and those under 50 cm⁻¹ raised to that, which understates the entropy of what is loosely bound.", "°C": [200, 300, 400], "forward": {"rev-vdW-DF2_zero_point_change_to_the_top_eV": -0.05, "rev-vdW-DF2_prefactor_over_the_top_at_300_°C_per_s": "4.8e+12", "log10_rate_constant_per_s": {"rev-vdW-DF2": [6.9, 7.9, 8.7], "r²SCAN+rVV10": [6.1, 7.2, 8.1], "optB88-vdW": [6.4, 7.5, 8.3], "RPBE": [6.7, 7.8, 8.5], "range": [0.8, 0.7, 0.6], "range_without_RPBE": [0.8, 0.7, 0.6]}}, "backward": {"rev-vdW-DF2_zero_point_change_to_the_top_eV": -0.04, "rev-vdW-DF2_prefactor_over_the_top_at_300_°C_per_s": "6.4e+12", "log10_rate_constant_per_s": {"rev-vdW-DF2": [5.2, 6.6, 7.5], "r²SCAN+rVV10": [4.0, 5.5, 6.6], "optB88-vdW": [4.8, 6.3, 7.3], "RPBE": [4.2, 5.8, 6.8], "range": [1.2, 1.1, 0.9], "range_without_RPBE": [1.2, 1.1, 0.9]}}}, "in_rev-vdW-DF2": {"apart": {"SiHCl*": "Si to 1 Si and 1 W", "H*": "H to 1 Si", "SiCl*": "Si to 2 Si and 1 W"}, "along_the_path": {"before": {"eV_against_the_top_on_the_structures_mesh": -0.04, "parting_Si1–H2_Å": 1.71, "bonded": "Si to 2 Si and 1 W; H to 1 W"}, "top": {"eV_against_the_top_on_the_structures_mesh": 0.0, "parting_Si1–H2_Å": 2.0, "bonded": "Si to 2 Si and 1 W; H to 1 W"}, "after": {"eV_against_the_top_on_the_structures_mesh": -0.1, "parting_Si1–H2_Å": 2.55, "bonded": "Si to 2 Si and 1 W; H to 1 Si and 1 W"}}, "at_the_top": {"bonds_to_the_slab_Å": {"Si1–Si(s)": [2.27, 2.29], "Si1–W(s)": [2.56], "H2–W(s)": [1.78]}, "own_bonds_Å": {"Si1–Cl3": 2.07}, "bader_charge_e": -0.33, "bader_charges_e": {"Si1": 0.71, "H2": -0.31, "Cl3": -0.73}, "work_function_eV": {"clean": 4.63, "with_it": 4.71}, "d_band_centre_of_the_bonded_atoms_when_clean_eV": -0.31, "largest_move_of_a_slab_atom_Å": 0.58, "wavenumbers_cm-1": "388i 65 67 200 228 361 551 645 1684", "structure_Å": "Si1 0.00 0.00 1.04; H2 0.32 -1.90 0.51; Cl3 -0.89 -0.40 2.87; W(s) -0.16 -1.36 -1.12; Si(s) -1.15 1.24 -0.46; Si(s) 2.14 0.17 0.25"}}, "run_times": ["a search for a fragment's poses with the learned potential PET-MAD (87 atoms): 210 s on 16 vCPUs (AMD EPYC).", "a search for a step's saddles with the learned potential PET-MAD (87 atoms): 997 s on 16 vCPUs (AMD EPYC).", "rev-vdW-DF2 search for a saddle and its ends in our DFT code, with the learned potential PET-MAD choosing the steps, 2 runs (87 atoms): 439 to 828 s each on 16 vCPUs (AMD EPYC).", "rev-vdW-DF2 relaxation of a slab in our DFT code (84 atoms): 26 s on 16 vCPUs (AMD EPYC).", "rev-vdW-DF2 single point on a slab in our DFT code, with a search for lower electronic states, 3 runs (84 to 87 atoms): 16 to 246 s each on 16 vCPUs (AMD EPYC).", "r²SCAN+rVV10 single point on a slab in our DFT code, with a search for lower electronic states, 2 runs (84 to 87 atoms): 82 to 161 s each on 16 vCPUs (AMD EPYC).", "optB88-vdW single point on a slab in our DFT code, with a search for lower electronic states, 2 runs (84 to 87 atoms): 29 to 54 s each on 16 vCPUs (AMD EPYC).", "RPBE single point on a slab in our DFT code, with a search for lower electronic states, 2 runs (84 to 87 atoms): 19 to 35 s each on 16 vCPUs (AMD EPYC).", "searches for saddles and their ends with a learned potential, and not DFT (87 atoms): 22 s on one shared H100.", "rev-vdW-DF2 force constants of an adsorbate by finite differences in our DFT code (87 atoms): 289 s on 16 vCPUs (AMD EPYC)."]}